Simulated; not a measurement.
{"formula": "Li2SrNpBr8", "space_group": "P-1", "property": "magnetic ground state among collinear orders", "method": {"name": "r²SCAN+rVV10", "program": "dft", "known_error": "On compounds of Ce, Yb and the actinides in our tests, it told rightly whether a magnet has a net moment or is an antiferromagnet in 29 of 41, and gave moments to 30 of 43 that have no magnetic order."}, "notes": ["The moments are spins alone, and a site's is that within a sphere whose radius is about 0.4 of its atom's shortest bond.", "A label such as Br2 counts that element's sites, in the structure's order.", "The values with spin–orbit coupling rest on a further run, with no atom moved and the spins started along c. All the others leave it out. A small change in an actinide's spin doesn't show that the coupling matters little.", "A partly filled 5f shell has several states in r²SCAN, and a calculation can end in one that is up to 0.1 eV per atom above the lowest, with another gap and another ranking of the magnetic orders.", "The moments on neptunium are the spins alone, without the orbital moment, which opposes the spin and is usually as large or larger. The real moments on neptunium, and their order, may be quite different, or they may vanish.", "r²SCAN puts the filled 5f levels of neptunium too high and the empty ones too low, so the real gap may be much wider than r²SCAN's, as it was by 1.5 to 2 eV in our tests of three dioxides."], "caution": "Some of these results are doubtful; see the notes after them.", "structure": {"cell": {"a": 6.744, "b": 6.924, "c": 8.801, "alpha": 71.39, "beta": 89.98, "gamma": 78.92}, "sites": [["Li", "2i", 0.4634, 0.3502, 0.176], ["Sr", "1a", 0, 0, 0], ["Np", "1b", 0, 0, 0.5], ["Br", "2i", 0.0975, 0.268, 0.2045], ["Br", "2i", 0.1267, 0.2333, 0.6681], ["Br", "2i", 0.3767, 0.7532, 0.5413], ["Br", "2i", 0.4164, 0.7361, 0.0663]], "relaxed_in": "r²SCAN+rVV10", "starting_structure": "a calculated one from the Alexandria database"}, "values": {"magnetic_order": "ferromagnetic", "kind_of_order_is_decided_in_this_method": false, "net_moment_μB_per_formula_unit": 3.0, "magnetisation_T": 0.092, "site_moments_μB": {"Np": 2.97, "Br2": -0.03, "Br3": -0.03}, "with_spin_orbit": {"sizes_of_spin_moments_μB": {"Np": 2.81}, "net_spin_moment_μB_per_formula_unit": 2.88}, "without_it_on_the_same_k_points": {"sizes_of_spin_moments_μB": {"Np": 2.97}, "net_spin_moment_μB_per_formula_unit": 3.0}, "list_of_orders": [{"order": "spins opposed in all of the Np–Np pairs at 6.74 Å, none at 6.92 Å and none at 8.80 Å", "energy_meV_per_magnetic_atom": -0.7}, {"order": "spins opposed in all of the Np–Np pairs at 6.74 Å, all at 6.92 Å and none at 8.80 Å", "energy_meV_per_magnetic_atom": -0.5}, {"order": "spins opposed in none of the Np–Np pairs at 6.74 Å, all at 6.92 Å and none at 8.80 Å", "energy_meV_per_magnetic_atom": -0.1}, {"order": "spins opposed in none of the Np–Np pairs at 6.74 Å, all at 6.92 Å and all at 8.80 Å", "energy_meV_per_magnetic_atom": -0.1}, {"order": "parallel spins", "energy_meV_per_magnetic_atom": 0}]}, "ground_state": {"method": "r²SCAN+rVV10", "program": "dft", "energy_above_hull_meV_per_atom": 53}, "notes_on_the_results": {"notes": ["By their coarse meshes of k-points, the list's energies can be several meV off.", "The lowest orders that were compared lie within 1 meV per magnetic atom of each other, so in this method the crystal would order only below about 10 K, if at all, unless other pairs of spins couple more strongly.", "The magnetic order is undecided, since the lowest states are too close to rank with confidence. One of them has opposed spins and no net moment, and the values are for another.", "This is the lowest state found from nine collinear starts. The list's distances and energies, per Np, are from rougher runs with fewer k-points, on the structure relaxed from parallel spins. With the full k-points, and relaxed only where that promised a gain, the best other state lies within 0.1 meV per Np of it. In the rougher runs, an opposed order at −0.1 meV per Np has a gap in r²SCAN+rVV10 that is 0.08 eV wider than parallel spins'. The list leaves out further states, from −0.1 up."]}}